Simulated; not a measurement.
{"formula": "HfZr3S6", "space_group": "C2/m", "property": "Bader charges", "method": {"name": "r²SCAN, with Bader's analysis of the density", "program": "our DFT code", "known_error": "In our tests on over 100 crystals, our DFT code's and VASP's mean charges of an element differed by 0.01 e in the median, and by about 0.3 e at most, in perchlorates, where our DFT code's match a calculation with all the electrons."}, "notes": ["A Bader charge is not an oxidation state: in a salt it's usually smaller, and in an alloy it also counts how the atoms share the space.", "Our own script averages the atoms' charges, and gives any maximum of the density on a bond between two like atoms of a non-metal or metalloid to those atoms.", "Electrons between the atoms, as in an electride, count as an atom's unless the density has a maximum there.", "The values leave out spin–orbit coupling."], "values": {"mean_charges_e": {"Hf": 2.07, "Zr": 1.9, "S": -1.3}, "mean_basin_volumes_Å3": {"Hf": 12.7, "Zr": 13.2, "S": 25.1}}, "structure": {"cell": {"a": 6.264, "b": 10.83, "c": 6.332, "beta": 109.03}, "sites": [["Hf", "2a", 0, 0, 0], ["Zr", "2d", 0, 0.5, 0.5], ["Zr", "4h", 0, 0.1769, 0.5], ["S", "4i", 0.247, 0, 0.7483], ["S", "8j", 0.2468, 0.167, 0.2363]], "relaxed_in": "r²SCAN", "starting_structure": "a calculated one, made by putting other elements into a structure from the Materials Project or the Crystallography Open Database and relaxing it with the learned potential PET-OMat"}, "ground_state": {"method": "r²SCAN", "program": "our DFT code", "energy_above_hull_meV_per_atom": 6, "magnetic_order": "none"}, "run_times": {"this_property": ["Our DFT code, r²SCAN single point with Bader charges (10 atoms, 8×8×8 k-mesh): 14 s on 16 vCPUs (AMD EPYC)."]}}